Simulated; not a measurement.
{"formula": "Sr2MgH6", "space_group": "P-3m1", "property": "surface energy and band edges", "of": {"face": "(0 1 -1 1)", "termination": "2 H, with H at 0.92 Å beneath it as cut"}, "method": {"name": "r²SCAN on a slab, with HSE06 for the band edges that are marked so", "program": "dft", "known_error": "In our tests on ten faces, ionisation energies were on average 0.4 eV off in HSE06 and 0.8 in r²SCAN, and up to 1.1 and 1.7 too low (MgO), and seven faces' affinities 0.3 and 0.4 eV off on average, and up to 0.9 and 1.2; the surface energy is untested."}, "notes": ["The band edges are the crystal's own, and leave out the face's states in the gap.", "The cut breaks 28.9 Sr–H (2.56 to 2.74 Å) bonds per nm², for the two new faces together.", "The slab is bare and stoichiometric. A learned potential (PET-OMat) chose its cut and starting positions, from which r²SCAN relaxed it, with its middle held. A reconstruction may have been missed.", "The remaining notes are on the crystal's structure and ground state.", "The gap in r²SCAN is typically 20 to 30% too narrow, by our tests."], "structure": {"cell": {"a": 5.471, "c": 4.187}, "sites": [["Sr", "2d", "1/3", "2/3", 0.2636], ["Mg", "1a", 0, 0, 0], ["H", "6i", 0.1767, 0.8233, 0.7652]], "relaxed_in": "r²SCAN", "starting_structure": "a calculated one from the Materials Project", "slab": {"atoms": 54, "thickness_A": 18.8, "surface_cell": {"a": 5.47, "b": 6.89, "gamma": 66.6}}}, "values": {"surface_energy_J_per_m2": 0.53, "ionisation_energy_eV": 5.04, "electron_affinity_eV": 1.73, "ionisation_energy_hse06_eV": 5.37, "electron_affinity_hse06_eV": 1.64, "gap_at_face_eV": 3.19, "empty_surface_states_below_conduction_bottom_eV": 0.12, "tensile_surface_stress_averaged_over_directions_N_per_m": 0.4, "outer_atoms_move_out_from_slab_middle_A": {"H": -0.14}}, "ground_state": {"method": "r²SCAN", "program": "dft", "energy_above_hull_meV_per_atom": 5, "magnetic_order": "none"}, "run_times": {"this_property": ["The learned potential PET-OMat, first guess at the structure, which DFT may not use (9 atoms): 7 s on 4 vCPUs (AMD EPYC).", "The learned potential PET-OMat, screening and relaxations of candidate slabs, 3 runs (at most 128 atoms): from 71 s (1 face) to 11 min (12 faces) on 16 vCPUs (AMD EPYC), summing to 13 min.", "r²SCAN relaxation in a fixed cell (27 atoms, 9 k-points, cell with vacuum, 4 steps): 13 s on 4 vCPUs (AMD EPYC).", "r²SCAN relaxation in a fixed cell, 5 runs (cell with vacuum): from 9 s (45 atoms, 9 k-points, 4 steps) to 12 s (54 atoms, 9 k-points, 3 steps) on 16 vCPUs (AMD EPYC), summing to 52 s.", "r²SCAN single point, 9 runs: from 4 s (9 atoms, 96 k-points) to 17 s (36 atoms, 9 k-points, cell with vacuum) on 4 vCPUs (AMD EPYC), summing to 93 s.", "r²SCAN single point, 3 runs (cell with vacuum): from 7 s (36 atoms, 16 k-points) to 14 s (54 atoms, 16 k-points) on 16 vCPUs (AMD EPYC), summing to 33 s.", "r²SCAN single point with band energies, 3 runs (cell with vacuum): from 11 s (45 atoms, 16 k-points, bands at 12 k-points) to 29 s (54 atoms, 16 k-points, bands at 26 k-points) on 16 vCPUs (AMD EPYC), summing to 58 s.", "r²SCAN single point with band energies, 2 runs (9 atoms, bands at 1 k-point): 4 s (80 k-points) and 5 s (60 k-points) on 4 vCPUs (AMD EPYC).", "HSE06 single point with band energies (9 atoms, 60 k-points, bands at 2 k-points): 9 s on 16 vCPUs (AMD EPYC).", "HSE06 single point, 3 runs (9 k-points, cell with vacuum): from 13 s (27 atoms) to 23 s (36 atoms) on 16 vCPUs (AMD EPYC), summing to 54 s.", "Together these used 4.6 vCPU-hours.", "These runs were for 3 cuts of its faces together."]}}